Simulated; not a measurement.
{"formula": "VS", "space_group": "P6_3/mmc", "property": "surface energy and band edges", "of": {"face": "(1 1 -2 0)", "termination": "S, with V at 0.17 Å beneath it as cut"}, "method": {"name": "r²SCAN on a slab, with HSE06 for the band edges that are marked so", "program": "dft", "known_error": "Magnets with a gap are untested, and on ten faces of other crystals ionisation energies were on average 0.8 eV too low in r²SCAN and 0.4 eV off in HSE06, and up to 1.7 and 1.1 too low."}, "notes": ["The slab was started in the crystal's magnetic order, and no other was tried at the face.", "The band edges are the crystal's own, and leave out the face's states in the gap.", "The moments are sizes, for each element's outermost atoms, however deep those lie. Each is within a sphere whose radius is about 0.4 of its atom's shortest bond, so a change in that bond at the face changes the value by that alone.", "The cut breaks 22.2 V–S (2.52 Å) bonds per nm², for the two new faces together.", "The slab's atoms weren't shaken in DFT, so any distortion that orders the orbitals at the face may have been missed. In our tests with a U on six faces whose ions have a choice of orbitals, shaking lowered two surface energies, by 12 and 23%.", "The slab is bare and stoichiometric. A learned potential (PET-OMat) chose its cut and starting positions, from which r²SCAN relaxed it, with its middle held. A reconstruction may have been missed.", "The remaining notes are on the crystal's structure and ground state.", "A non-collinear magnetic order, of which none was calculated, may be lower.", "r²SCAN can choose the wrong magnetic order, or give one to a crystal that really has none."], "caution": "The crystal's structure or ground state is in some doubt; see the notes after the results.", "values": {"surface_energy_J_per_m2": 1.31, "ionisation_energy_eV": 4.92, "electron_affinity_eV": 3.72, "ionisation_energy_hse06_eV": 5.68, "electron_affinity_hse06_eV": 3.01, "gap_at_face_eV": 0.64, "filled_surface_states_above_valence_top_eV": 0.1, "empty_surface_states_below_conduction_bottom_eV": 0.46, "tensile_surface_stress_averaged_over_directions_N_per_m": 0.6, "outer_atoms_move_out_from_slab_middle_A": {"S": 0.07}, "moment_within_spheres_of_topmost_atoms_μB": {"V": 2.03}, "their_moment_within_spheres_in_the_crystal_μB": {"V": 2.22}}, "structure": {"cell": {"a": 3.518, "c": 5.848}, "sites": [["V", "2a", 0, 0, 0], ["S", "2c", "1/3", "2/3", 0.25]], "relaxed_in": "r²SCAN", "starting_structure": "a calculated one from the Materials Project", "slab": {"atoms": 48, "thickness_A": 20.9, "surface_cell": {"a": 6.15, "b": 5.85, "gamma": 90.0}}}, "ground_state": {"method": "r²SCAN", "program": "dft", "energy_above_hull_meV_per_atom": 0, "magnetic_order": "antiferromagnetic"}, "notes_on_the_results": {"notes": ["The remaining notes are on the crystal's structure and ground state.", "In its magnetic order, a distortion strains the crystal by up to 1.0% and shifts atoms by up to 0.09 Å, which is averaged out in the structure that is given.", "Without a U, the gap in r²SCAN of a compound with moments on an open d shell can be several times too narrow."]}, "run_times": {"this_property": ["The learned potential PET-OMat, first guess at the structure, which DFT may not use (16 atoms): 8 s on 4 vCPUs (AMD EPYC).", "The learned potential PET-OMat, screening and relaxations of candidate slabs, 4 runs: from 45 s (at most 96 atoms, 1 face) to 3.1 min (at most 96 atoms, 8 faces) on 16 vCPUs, summing to 9.6 min.", "r²SCAN relaxation in a fixed cell, 7 runs (spin-polarised, cell with vacuum): from 2.0 min (32 atoms, 9 k-points, 5 steps) to 20 min (80 atoms, 12 k-points, 3 steps) on 16 vCPUs (AMD EPYC), summing to 62 min.", "r²SCAN relaxation in a fixed cell (48 atoms, 6 k-points, spin-polarised, cell with vacuum, 6 steps): 15 min on 32 vCPUs (AMD EPYC).", "r²SCAN single point, 15 runs (spin-polarised): from 13 s (16 atoms, 160 k-points) to 15 min (80 atoms, 20 k-points, cell with vacuum) on 16 vCPUs (AMD EPYC), summing to 54 min.", "r²SCAN single point with band energies, 4 runs (spin-polarised, cell with vacuum): from 3.8 min (48 atoms, 25 k-points, bands at 29 k-points) to 29 min (80 atoms, 20 k-points, bands at 18 k-points) on 16 vCPUs (AMD EPYC), summing to 68 min.", "r²SCAN single point with band energies (16 atoms, 36 k-points, bands at 1 k-point, spin-polarised): 22 s on 4 vCPUs (AMD EPYC).", "HSE06 single point with band energies (16 atoms, 36 k-points, bands at 3 k-points, spin-polarised): 3.0 min on 16 vCPUs (Intel Xeon).", "HSE06 single point, 4 runs (spin-polarised, cell with vacuum): from 24 min (32 atoms, 9 k-points) to 72 min (48 atoms, 6 k-points) on 16 vCPUs (AMD EPYC), summing to 3.5 h.", "r²SCAN relaxation in a fixed cell, with its SCF unconverged (48 atoms, 6 k-points, spin-polarised, cell with vacuum): 4.5 min on 16 vCPUs (AMD EPYC).", "Together these used 118 vCPU-hours.", "These runs were for 4 cuts of its faces together."]}}